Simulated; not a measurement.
{"formula": "YAgSe2", "space_group": "P2_12_12_1", "property": "point defect", "of": {"defect": "interstitial H"}, "method": {"name": "r²SCAN supercell at one k-point, searched from several starting structures in PBEsol, corrected for its size, and set against HSE06's band edges", "program": "VASP 6.6.1, with our DFT code for the band edges and the permittivity, and pydefect 0.10.1 for the correction", "known_error": "Hydrogen's levels were 0.07 eV from measured ones on average in eight semiconductors; formation energies were 0.5 eV off for Schottky and Frenkel pairs, nearly all in halides, and a like calculation of neutral oxygen vacancies was 0.8 eV off."}, "notes": ["Charges from +1 to −1 were calculated, in a supercell of 64 atoms whose images lie 10.9 Å apart. There, at one mean-value k-point, away from Γ, VASP relaxed 13 defect structures with PBEsol, and then, with r²SCAN, the best at each charge that the defect held. A relaxation stops, often at its first step in the second functional, once it is predicted to gain under 4 meV more in the first or 8 meV in the second, and that gain is counted. One that runs out of steps may have up to 50 meV left. The size correction (after Kumagai and Oba) uses a static permittivity of 14.6 to 17.3 by axis.", "H₂ is taken as no richer than at 1000 K and 1 bar, and all else is at 0 K.", "Only its likeliest places were calculated, so a lower one may have been missed. Only the nearest neighbours are listed, so longer bonds may be left out.", "The remaining notes are on the crystal's structure and ground state.", "A real form can lie above another if it is made at high pressure or temperature. DFT can also misrank two forms, as r²SCAN puts rutile above anatase, and hcp Co above bcc.", "r²SCAN puts Cu's and Ag's filled d levels too high, so such a compound's gap is typically 0.6 to 1.1 eV too narrow, and can close."], "structure": {"cell": {"a": 4.243, "b": 6.821, "c": 13.787}, "sites": [["Ag", "4a", 0.005, 0.2051, 0.3743], ["Y", "4a", 0.2302, 0.7055, 0.3725], ["Se", "4a", 0.2305, 0.5905, 0.7262], ["Se", "4a", 0.2349, 0.991, 0.5258]], "relaxed_in": "r²SCAN", "starting_structure": "a calculated one from the Materials Project"}, "values": {"host_band_gap_eV": 2.06, "stable_charges": [1, -1], "transition_levels": [{"charges": "+1/-1", "above_valence_band_eV": 1.11, "below_conduction_band_eV": 0.94}], "formation_energy_with_fermi_level_at_valence_band_top_eV": {"+1": 0.68, "0": 2.58, "-1": 2.91}, "formation_energy_with_fermi_level_in_mid_gap_eV": 1.71, "growth_for_these_energies": {"favours_the_defect": "most", "chemical_potentials_from_elements_at_0_K_eV": {"H": -0.71}, "in_equilibrium_with": ["H₂ gas at 1000 K and 1 bar"]}}, "ground_state": {"method": "r²SCAN", "program": "our DFT code", "energy_above_hull_meV_per_atom": 10, "magnetic_order": "none"}, "notes_on_the_results": {"notes": ["Aligned by the mean electrostatic potential, HSE06's valence-band top lies 0.33 eV below r²SCAN's, and its conduction-band bottom 0.16 eV above r²SCAN's, whose gap is 1.57 eV with the supercell's settings. Unless it is said below, a deep level stays put while those edges move, so its depth changes by that edge's shift.", "The level (+1/−1) takes more than one electron at once (negative U), and there the charge 0 lies 0.78 eV higher.", "At a charge of +1, it has 1 Se at 1.47 Å, and 2 Ag atoms have moved 1.1 to 1.5 Å away from it. At a charge of −1, it has 3 Y at 2.11 to 2.27 Å.", "The remaining notes are on the crystal's structure and ground state.", "The crystal lies 10 meV per atom above another structure of this formula, one built by analogy with a form of YAgTe₂, in space group P-42_1m."]}, "run_times": {"this_property": ["Our DFT code, r²SCAN single point (16 atoms, 24 k-points): 18 s on 4 vCPUs (AMD EPYC).", "Our DFT code, HSE06 single point with band energies (16 atoms, 24 k-points, bands at 2 k-points): 3.4 min on 16 vCPUs (AMD EPYC).", "Our DFT code, r²SCAN single point with band energies (16 atoms, 64 k-points, bands at 4 k-points): 32 s on 4 vCPUs (AMD EPYC).", "Our DFT code, r²SCAN DFPT Γ-point phonons, permittivity and Born charges with their ground state (16 atoms, 48 k-points, further k-points of its own for the field's response): 3.0 min on 16 vCPUs (AMD EPYC).", "pydefect, finite-size charge corrections, 13 runs: 2 to 3 s each on 4 vCPUs (AMD EPYC), summing to 31 s.", "Its runs, timed or not, include those on the perfect crystal, and any on an element, but not those behind its hull of competing phases."]}}